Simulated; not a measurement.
{"subject": "A step of wet etching: the Ge–H bond of GeH(SiH₃)(OH)–H, attacked in water by peracetic acid, as an oxidant, with 3 further water molecules", "context": "The cluster is a free molecule that stands for one site of SiGe, with no lattice to hold it. The etchant is met in mixtures of HF, H₂O₂ and acetic acid. Clusters and etchants are crossed systematically, so this needn't be a workable etch, and one step's rate isn't a film's etch rate.", "cluster_smiles": "[OH][GeH:1]([SiH3])[H:2]", "etchant_smiles": "[OH:3][O:4]C(C)=O", "numbered_atoms": "1 is the centre, 2 leaves it, and 3 or an atom like it attacks, and parts from 4. Protons on N, O, S and halogens are free to move, so the names are of the starting forms.", "total_charge": 0, "method": {"search": "A learned potential (OrbMol-v2), with a correction for the solvent that we fitted to DFT, searched at random for the complexes, intermediates and saddles, with protons passing directly or by way of the other molecules. It kept only paths on which the named etchant breaks the named bond, though a water may bind the centre too, and which leave the cluster's other bonds whole. So an attack by another of the molecules, on another bond or on a capping group may be faster. Most of that search ran on a quicker network that we taught to copy the potential, which then refined the lowest. A further search sought only a 1,2-shift, in which the oxidant's O binds one end of the bond, and the other end moves on to it as the oxidant splits. All structures are closed shells, so no path by way of radicals, or of the solid's own electrons and holes, was searched.", "structures_and_vibrations": "B3LYP-D4 in PySCF, in a C-PCM continuum of water with SMD's radii (but at least 2 Å for metals), then converged the lowest candidates, followed each saddle downhill to both its ends by relaxations in short steps, and gave the vibrations, by differences of its forces. Its basis is def2-SVP on H to F, and def2-TZVP on heavier atoms without the main groups' f functions, with diffuse functions on N, chalcogens and halogens. Every structure, vibration and energy here is from DFT or beyond. ", "energies": "Final energies are single points by PySCF, in the def2-TZVPD basis with density fitting, in SMD's continuum of water at 25 °C, with SMD18's radii for Br and I and at least 2 Å for each metal. Elements past Kr have def2's scalar-relativistic core potentials, and there is no other relativity, no spin–orbit coupling and no counterpoise correction. The second continuum is C-PCM, with 1.2 times the van der Waals radii (1.32 Å for H, and at least 2.4 Å for metals) and no surface tensions. The values in a vacuum are on the same structures. There most ions with two or more negative charges don't bind their last electrons, which only the basis holds in. CCSD(T) is a composite estimate of its basis limit in a vacuum, with ωB97M-V's solvation energy added: Hartree–Fock in quadruple zeta, MP2's correlation extrapolated from triple and quadruple zeta (both by PySCF), and Psi4's DLPNO-CCSD(T) less its local MP2 in triple zeta, with its normal cut-offs, but for a tight one on pairs and looser ones on triples. The bases are jun-cc-pV(n+d)Z for H, B to F and Al to Cl, cc-pwCVnZ for the d block, and aug-cc-pwCVnZ less its highest diffuse shell for the heavier p block, with core potentials from Cu on. The d block's outer cores and the heavier p block's d shells are correlated, and other cores are frozen. On 14 small reactions of ours, the local approximation was 0.014 eV (0.6% of their mean size) from canonical CCSD(T) on average, and at most 0.04 eV (3%), and bound every complex a little too weakly.", "charges_and_bond_orders": "Charges, Wiberg's bond orders (both in intrinsic atomic orbitals) and frontier levels are ωB97M-V's in SMD. Atoms are numbered by their lines in that point's own structure, and angles are in degrees.", "free_energies": "A free energy adds to each method's energy the zero-point and thermal terms of a rigid rotor and harmonic oscillator, with Grimme's free-rotor entropy for soft modes, at 1 mol/L. Each state is the lowest arrangement that was found for it, with no symmetry number or entropy of conformers, so values are for one bond. Changes of conformer and of hydrogen bonds, the moves of protons away from an intermediate's centre or within the reactants' and products' complexes, and a metal's uptake of water are all taken to be fast.", "barriers_and_rates": "The barrier is the largest rise in free energy along the path, from the separate reactants, their complex, or any intermediate that is reached before that rise's top. B3LYP-D4, with estimated thermal terms, judges which minima off the path are so reached. But where such a minimum seemed deep enough to raise the barrier, and its way in lay within about 30 kJ/mol of that top, ωB97M-V at 25 °C settles it for all methods. Every method's barrier is along the path that is lowest by ωB97M-V, which needn't be its own lowest. Rates are Eyring's, with no tunnelling or recrossing. The continuum is that of pure water at 25 °C at every temperature, which is a rough stand-in for a hot or concentrated bath, and its own entropy is counted in the energy. Bringing molecules together costs a gas's entropy here, so a barrier from the separate reactants probably grows too fast with temperature, by roughly 15 kJ/mol in 100 K, and these rates give no reliable activation energy."}, "known_errors": "These calculations missed their check against measurements, in every method. On 31 measured rates of molecules in water, ωB97M-V's barriers are 13 kJ/mol (17%) off on average, which is over a hundredfold in rate. It orders 49 of 53 clearly different pairs of molecules' rates rightly, but its differences are about as far off as the measured ones are large. Against 19 etch rates of Si, Ge and their compounds, each taken as one site's barrier, it's 27 kJ/mol (30%) off, and orders only 16 of 21 clear pairs rightly, so it doesn't predict selectivities. Its 22 activation energies are 30 kJ/mol (51%) too low on average. No molecule tested an oxidation, fluoride's attack on Si, or any bond of Si or Ge but Si–O, and nothing tested HfO₂, ZrO₂, a low-k film or any III–V compound but AlN. For bonds of Ge, ωB97M-V rightly makes SiGe slower than Si in TMAH, but with a barrier 40 kJ/mol (46%) too high. That of Ge in H₂O₂ is 57 (83%) too high, which wrongly makes it slower than Si there, though it really etches far faster. In our oxidations by peroxides, ωB97M-V is on average 14 kJ/mol (about 12% of the barrier) above CCSD(T) at 100 highest saddles whose O–O is over 1.7 Å, by up to 49, but on average level with it at 292 shorter ones. So a barrier with a long O–O is probably too high, and its choice between two mechanisms with unlike O–O lengths is unreliable. The products' complex is the lowest oxidised form that was found, which may lie further steps beyond the last saddle. In our own tests, three new searches in place of the one, with an earlier and less thorough way of following them up, moved 102 barriers by 4 kJ/mol (6%) on average, 13 of them by over 10, and by at most 26. Converging and vibrating the structures again in a triple-zeta basis on every atom moved 21 smaller cases' barriers by 1.2 kJ/mol (1.4%) on average, and by at most 4. The forces leave out the grid's response. Adding it, on a finer grid, moved 34 structures' free energies by 0.3 kJ/mol on average (0.4% of a typical barrier), and by at most 3.", "separate_reactants": {"about": "The zero of every level is the cluster alone at 1 mol/L, and the etchant together with its waters at 1 mol/L, each in the continuum.", "cluster": {"centre": "Ge2", "centre's_charge": 0.67, "centre's_neighbours": [{"atoms": "Ge2–H5", "group": "H, which leaves", "length_ang": 1.544, "bond_order": 0.93, "charge": -0.11}, {"atoms": "Ge2–O1", "group": "OH", "length_ang": 1.836, "bond_order": 0.74, "charge": -0.9, "hydrogen_bonds_accepted": 0, "angle_from_the_leaving_atom": 107}, {"atoms": "Ge2–Si3", "group": "SiH₃", "length_ang": 2.39, "bond_order": 0.98, "charge": 0.43, "angle_from_the_leaving_atom": 114}, {"atoms": "Ge2–H6", "group": "H", "length_ang": 1.544, "bond_order": 0.93, "charge": -0.11, "angle_from_the_leaving_atom": 109}], "highest_filled_eV": -10.157, "lowest_empty_eV": 1.017}, "etchant_with_its_waters": {"molecules": "C₂H₄O₃ + 3 H₂O", "highest_filled_eV": -11.032}}, "mechanism": "oxidation in one step", "lowest_path_found": [{"point": "the reactants' complex", "molecules": "C₂H₄O₃ + GeSiH₆O + 3 H₂O", "free_energy_at_25_C_kJ_per_mol": {"ωB97M-V": 21.5, "PBE0-D3(BJ)": 17.9, "r²SCAN-D4": 18.2, "LC-ωPBE-D3(BJ)": 21.4, "ωB97M-V in C-PCM": 25.7}, "energy_without_thermal_terms_by_ωB97M-V_kJ_per_mol": -34.9, "centre": "Ge2", "centre's_charge": 0.65, "centre's_neighbours": [{"atoms": "Ge2–H4", "group": "H, which leaves", "length_ang": 1.542, "bond_order": 0.94, "charge": -0.1}, {"atoms": "Ge2–O1", "group": "OH", "length_ang": 1.842, "bond_order": 0.71, "charge": -0.81, "hydrogen_bonds_accepted": 2, "angle_from_the_leaving_atom": 107}, {"atoms": "Ge2–Si3", "group": "SiH₃", "length_ang": 2.392, "bond_order": 0.98, "charge": 0.43, "angle_from_the_leaving_atom": 115}, {"atoms": "Ge2–H14", "group": "H", "length_ang": 1.542, "bond_order": 0.94, "charge": -0.1, "angle_from_the_leaving_atom": 110}]}, {"point": "saddle 1", "what": "Between the two ends of its descents, Ge2–O5 forms, H4–O5 forms, Ge2–H4 breaks and O5–O6 breaks.", "unstable_mode_per_cm": "831i", "that_mode_mostly_changes": ["H4–O5", "Ge2–H4"], "free_energy_at_25_C_kJ_per_mol": {"ωB97M-V": 124.1, "PBE0-D3(BJ)": 92.4, "r²SCAN-D4": 57.2, "LC-ωPBE-D3(BJ)": 144.2, "ωB97M-V in C-PCM": 128.3}, "energy_without_thermal_terms_by_ωB97M-V_kJ_per_mol": 79.7, "centre": "Ge2", "centre's_charge": 0.7, "centre's_neighbours": [{"atoms": "Ge2–H4", "group": "H, which leaves", "length_ang": 1.638, "bond_order": 0.65, "charge": -0.01}, {"atoms": "Ge2–O1", "group": "OH", "length_ang": 1.818, "bond_order": 0.76, "charge": -0.85, "hydrogen_bonds_accepted": 1, "angle_from_the_leaving_atom": 104}, {"atoms": "Ge2–Si3", "group": "SiH₃", "length_ang": 2.395, "bond_order": 0.96, "charge": 0.45, "angle_from_the_leaving_atom": 111}, {"atoms": "Ge2–O5", "group": "OH(O)", "length_ang": 2.969, "bond_order": 0.1, "charge": -0.43, "hydrogen_bonds_accepted": 0, "angle_from_the_leaving_atom": 12}, {"atoms": "Ge2–H14", "group": "H", "length_ang": 1.543, "bond_order": 0.93, "charge": -0.08, "angle_from_the_leaving_atom": 105}], "other_changing_bonds": [{"atoms": "H4–O5", "length_ang": 1.403, "bond_order": 0.26}, {"atoms": "O5–O6", "length_ang": 1.737, "bond_order": 0.63}]}, {"point": "the products' complex", "molecules": "GeSiC₂H₈O₃ + 4 H₂O", "free_energy_at_25_C_kJ_per_mol": {"ωB97M-V": -367.1, "PBE0-D3(BJ)": -361.6, "r²SCAN-D4": -359.6, "LC-ωPBE-D3(BJ)": -365.5, "ωB97M-V in C-PCM": -358.3}, "energy_without_thermal_terms_by_ωB97M-V_kJ_per_mol": -433.2, "centre": "Ge2", "centre's_charge": 0.97, "centre's_neighbours": [{"atoms": "Ge2–H4", "group": "H(O), which leaves", "length_ang": 3.69, "bond_order": 0, "charge": 0.4}, {"atoms": "Ge2–O1", "group": "OH", "length_ang": 1.802, "bond_order": 0.8, "charge": -0.85, "hydrogen_bonds_accepted": 1}, {"atoms": "Ge2–Si3", "group": "SiH₃", "length_ang": 2.387, "bond_order": 0.95, "charge": 0.47}, {"atoms": "Ge2–O9", "group": "O(C)", "length_ang": 1.892, "bond_order": 0.59, "charge": -0.62, "hydrogen_bonds_accepted": 1}, {"atoms": "Ge2–H14", "group": "H", "length_ang": 1.533, "bond_order": 0.93, "charge": -0.08}], "imaginary_modes_counted_as_real_per_cm": ["14i"]}], "barrier": {"at_25_C_kJ_per_mol": {"ωB97M-V": 124.1, "PBE0-D3(BJ)": 92.4, "r²SCAN-D4": 57.2, "LC-ωPBE-D3(BJ)": 144.2, "ωB97M-V in C-PCM": 128.3}, "range_over_the_methods_kJ_per_mol": 87.0, "that_range_as_percent_of_ωB97M-V's_barrier": 70, "by_ωB97M-V_it_runs": "from the separate reactants to saddle 1", "its_parts_by_ωB97M-V_kJ_per_mol": {"energy_in_a_vacuum": 71.0, "the_continuum": 8.6, "zero_point_energy": -3.3, "thermal_enthalpy": 1.8, "minus_T_times_entropy": 46.0}, "the_same_rise_by_the_structures'_B3LYP-D4_kJ_per_mol": 79.1}, "rates": [{"celsius": 25, "barrier_by_ωB97M-V_kJ_per_mol": 124.1, "log10_of_the_rate_per_second_with_1_mol_per_L_of_etchant": {"ωB97M-V": -8.9, "PBE0-D3(BJ)": -3.4, "r²SCAN-D4": 2.8, "LC-ωPBE-D3(BJ)": -12.5, "ωB97M-V in C-PCM": -9.7}, "log10_of_the_dilute_rate_constant_from_the_separate_reactants_by_ωB97M-V_L_per_mol_s": -8.9}, {"celsius": 80, "barrier_by_ωB97M-V_kJ_per_mol": 133.2, "log10_of_the_rate_per_second_with_1_mol_per_L_of_etchant": {"ωB97M-V": -6.8, "PBE0-D3(BJ)": -2.1, "r²SCAN-D4": 3.1, "LC-ωPBE-D3(BJ)": -9.8, "ωB97M-V in C-PCM": -7.5}}], "net_reaction": {"about": "That bond's reaction with the neutral reagent, between separate molecules in the continuum with no explicit water, each at 1 mol/L but for water, which is pure. The path's own products may differ from these, as by taking up water. Against eight measured equilibria, ωB97M-V's net reactions are 28 kJ/mol (109%) too favourable for the four in which HF replaces a borate's OH, and 6 (47%) off on average for the rest.", "smiles": "CC(=O)OO + [OH][GeH2][SiH3] >> CC(=O)O + [OH][GeH]([OH])[SiH3]", "free_energy_at_25_C_kJ_per_mol": {"ωB97M-V": -378.6, "PBE0-D3(BJ)": -370.8, "r²SCAN-D4": -366.0, "LC-ωPBE-D3(BJ)": -380.1, "CCSD(T)": -386.1, "ωB97M-V in C-PCM": -371.2}, "energy_without_thermal_terms_by_ωB97M-V_kJ_per_mol": -387.2}, "other_saddles_or_held_points": {"about": "These are the structures' own B3LYP-D4 energies, with no thermal terms, above the reactants' complex. None is on the paths above.", "list": [{"between": ["the reactants' complex", "an adduct"], "is_a_saddle": true, "energy_kJ_per_mol": 46.8, "changing_bonds_ang": ["O–H 1.17", "Ge–O 2.42", "O–H 1.35", "O–H 1.25", "O–H 1.10"]}, {"between": ["the reactants' complex", "the products' complex"], "is_a_saddle": true, "energy_kJ_per_mol": 115.9, "changing_bonds_ang": ["Ge–H 1.62", "Ge–O 2.10", "H–O 1.61", "O–O 1.74", "O–H 1.56", "O–H 1.03"]}, {"between": ["an adduct", "a side reaction's product"], "is_a_saddle": true, "energy_kJ_per_mol": 123.2, "changing_bonds_ang": ["O–Ge 2.84", "O–H 4.28"]}, {"between": ["the products' complex", "an adduct"], "is_a_saddle": true, "energy_kJ_per_mol": 123.5, "changing_bonds_ang": ["Ge–H 1.63", "H–O 1.62", "O–O 1.72", "O–H 1.56", "O–H 1.02"]}]}, "starts_in_the_search": 11161, "doubts": ["Some of these results are doubtful; see the notes after them."], "series": ["Ge(SiH₃)–H, with H or OH on the centre, in which what changes is the number of OH groups on the centre", "GeH(SiH₃)(OH)–H with each etchant"], "structures_ang": {"the separate cluster": ["O 0.934 -1.454 -1.025", "Ge 0.444 0.295 -0.756", "Si -0.856 0.219 1.249", "H 1.469 -1.551 -1.828", "H -0.347 0.748 -2.002", "H 1.740 1.126 -0.638", "H -2.026 -0.675 1.054", "H -1.332 1.587 1.578", "H -0.026 -0.295 2.367"], "the reactants' complex": ["O 1.398 0.155 0.206", "Ge 2.132 0.695 -1.394", "Si 0.247 1.034 -2.826", "H 2.961 1.960 -1.096", "O -0.642 1.259 1.363", "O -1.509 1.565 0.268", "C -2.484 0.645 0.077", "C -3.424 1.096 -1.000", "O -2.567 -0.387 0.709", "O 3.015 -0.751 2.163", "O -0.203 -2.075 0.416", "O 1.182 -2.724 2.699", "H 2.067 -0.100 0.899", "H 3.063 -0.452 -1.836", "H 0.700 0.959 -4.239", "H -0.753 -0.031 -2.570", "H -0.363 2.362 -2.578", "H 0.635 -2.550 3.480", "H -3.059 1.990 -1.520", "H -4.396 1.316 -0.529", "H -3.566 0.269 -1.709", "H 3.084 -0.138 2.911", "H 2.394 -1.462 2.464", "H 0.388 -1.310 0.220", "H -1.059 -1.650 0.606", "H 0.593 -2.537 1.924", "H 0.169 0.862 0.893"], "saddle 1": ["O -0.585 0.401 2.374", "Ge 0.509 -1.049 2.282", "Si 2.705 -0.350 2.932", "H 0.471 -1.482 0.702", "O 0.201 -1.294 -0.661", "O -0.095 -1.203 -2.370", "C -1.195 -0.559 -2.654", "C -1.459 -0.497 -4.144", "O -1.952 -0.034 -1.837", "O -2.704 -0.218 0.813", "O 0.547 2.509 1.089", "O 1.643 0.900 -0.801", "H -1.422 0.222 1.866", "H -0.163 -2.215 3.038", "H 2.640 0.242 4.291", "H 3.587 -1.541 2.933", "H 3.195 0.653 1.958", "H 0.785 -0.458 -0.693", "H -1.430 0.561 -4.449", "H -2.472 -0.883 -4.331", "H -0.725 -1.068 -4.725", "H -3.469 0.375 0.832", "H -2.370 -0.178 -0.113", "H 0.074 1.797 1.592", "H -0.151 3.083 0.740", "H 2.561 0.749 -0.527", "H 1.276 1.538 -0.134"], "the products' complex": ["O -0.698 1.596 1.039", "Ge 1.077 1.470 0.757", "Si 1.726 3.149 -0.812", "H -1.449 0.577 -1.781", "O -2.119 0.559 -1.078", "O 0.778 0.452 -2.056", "C 1.115 -0.453 -1.297", "C 1.334 -1.873 -1.729", "O 1.303 -0.249 0.001", "O -2.269 -2.087 -0.359", "O -1.403 -0.081 3.046", "O -0.312 -2.104 1.580", "H -0.979 1.042 1.818", "H 1.783 1.225 2.095", "H 2.158 4.345 -0.047", "H 0.558 3.482 -1.655", "H 2.858 2.634 -1.616", "H 0.388 -1.597 1.129", "H 1.277 -1.958 -2.821", "H 2.308 -2.231 -1.364", "H 0.558 -2.504 -1.267", "H -3.160 -2.244 -0.013", "H -2.263 -1.134 -0.633", "H -0.897 0.057 3.861", "H -0.992 -0.875 2.612", "H -1.652 0.965 -0.308", "H -1.028 -2.163 0.899"]}, "notes_on_the_results": {"doubts": ["The structures' own method gives a barrier 45 kJ/mol lower, so ωB97M-V's own saddle may lie elsewhere."]}, "run_times": ["search by a learned potential (OrbMol-v2) plus a model of solvation, 2 runs (27 atoms): 386 to 1,168 s each on 32 vCPUs (AMD EPYC).", "convergence of saddles, with the descents to their ends, by B3LYP-D4 in C-PCM water, in PySCF, 9 runs (27 atoms): 54 to 908 s each on 8 vCPUs (AMD EPYC, Intel Xeon).", "relaxation of the lowest candidates by B3LYP-D4 in C-PCM water, in PySCF, 2 runs (27 atoms): 397 to 460 s each on 8 vCPUs (AMD EPYC).", "vibrations by B3LYP-D4 in C-PCM water, in PySCF, 4 runs (18 to 27 atoms): 214 to 1,066 s each on 16 vCPUs (AMD EPYC, Intel Xeon).", "def2-TZVPD single points in PySCF, in four functionals in SMD water, and in ωB97M-V also in C-PCM and a vacuum, 8 runs (8 to 27 atoms): 44 to 1,435 s each on 4 vCPUs (AMD EPYC).", "search by a learned potential (OrbMol-v2) plus a model of solvation, 4 runs (8 to 10 atoms): 22 to 291 s each on 4 vCPUs (AMD EPYC).", "relaxation of the lowest candidates by B3LYP-D4 in C-PCM water, in PySCF, 5 runs (8 to 18 atoms): 30 to 246 s each on 4 vCPUs (AMD EPYC).", "vibrations by B3LYP-D4 in C-PCM water, in PySCF, 4 runs (8 to 10 atoms): 50 to 132 s each on 4 vCPUs (AMD EPYC, Intel Xeon).", "search by a learned potential (OrbMol-v2) plus a model of solvation, 2 runs (18 atoms): 284 to 634 s each on 16 vCPUs (AMD EPYC)."]}